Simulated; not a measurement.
{"formula": "WMoTeSe2S", "space_group": "P3m1", "property": "band gap", "method": {"name": "HSE06, without phonons or spin–orbit coupling, but for the values that name the coupling", "program": "dft", "known_error": "In our tests HSE06 closed several narrow gaps, of up to 0.3 eV, and an optical one of 0.75 eV. A zero can also be false where the real crystal has a lower symmetry."}, "notes": ["The calculation keeps the crystal's symmetry, so it could miss a gap that needs orbitals or charges to order, or atoms to pair."], "caution": "The crystal's structure or ground state is in some doubt; see the notes after the results.", "structure": {"cell": {"a": 3.324, "c": 26.468}, "sites": [["W", "1a", 0, 0, 0], ["W", "1b", "1/3", "2/3", 0.2622], ["Mo", "1a", 0, 0, 0.5145], ["Mo", "1b", "1/3", "2/3", 0.7528], ["Te", "1a", 0, 0, 0.1908], ["Te", "1a", 0, 0, 0.3337], ["Se", "1a", 0, 0, 0.6905], ["Se", "1a", 0, 0, 0.8152], ["Se", "1b", "1/3", "2/3", 0.0626], ["Se", "1b", "1/3", "2/3", 0.9374], ["S", "1b", "1/3", "2/3", 0.4575], ["S", "1b", "1/3", "2/3", 0.5716]], "relaxed_in": "r²SCAN+rVV10", "starting_structure": "a calculated one from the Alexandria database"}, "values": {"band_gap_eV": 0.0, "band_gap_with_spin_orbit_eV": 0.0}, "ground_state": {"method": "r²SCAN+rVV10", "program": "dft", "energy_above_hull_meV_per_atom": 80, "band_gap_eV": 0.0, "band_gap_with_spin_orbit_eV": 0.0, "magnetic_order": "none"}, "notes_on_the_results": {"notes": ["The valence and conduction bands overlap, by at least 0.07 eV.", "When HSE06 is made self-consistent with spin–orbit coupling, any gap is still under 0.05 eV.", "The remaining notes are on the crystal's structure and ground state.", "Another structure of this formula, one from the Materials Project in space group P3m1 too but with its atoms arranged differently, lies 34 meV per atom below the crystal.", "The ground state's bands, in r²SCAN+rVV10, touch or overlap only slightly, and that functional can close a real gap."]}, "run_times": {"this_property": ["HSE06 single point with band energies (12 atoms, 64 k-points, bands at 4 k-points): 82 s on 16 vCPUs (Intel Xeon).", "HSE06 single point (12 atoms, 64 k-points): 44 s on 16 vCPUs (Intel Xeon).", "HSE06+SOC single point with band energies (12 atoms, 64 k-points, bands at 1 k-point): 4.3 min on 32 vCPUs (Intel Xeon).", "Together these used 2.8 vCPU-hours."]}}